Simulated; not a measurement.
{"formula": "IrSCl", "space_group": "P3m1", "property": "effective masses", "method": {"name": "r²SCAN+rVV10 without spin–orbit coupling or phonons, as the bare bands' conductivity masses, averaged over each edge's carriers at 300 K", "program": "The DFT code and BoltzTraP2 26.3.1", "known_error": "We have no test on the edges of a gap that may lie between d levels, whose masses depend strongly on the functional."}, "notes": ["A carrier's mass is the harmonic mean over directions.", "The distance to the next band is the least at one k-point, among the states within 0.1 eV of the edge.", "Spin–orbit coupling on its heavy atoms can change the masses markedly.", "Coordinates of k are in the reciprocal axes of the conventional cell.", "The remaining notes are on the crystal's structure and ground state.", "In our tests on compounds of Rh, Ir, Pd, Pt or Au with oxygen or a halogen, the gap in r²SCAN+rVV10 was typically 30 to 50% narrower than HSE06's, which may itself be too wide.", "With spin–orbit coupling a gap in r²SCAN+rVV10 is usually too narrow, so it needn't be nearer the real one than the gap without."], "structure": {"cell": {"a": 3.432, "c": 5.72}, "sites": [["Ir", "1a", 0, 0, 0], ["S", "1b", "1/3", "2/3", 0.2011], ["Cl", "1c", "2/3", "1/3", 0.7265]], "relaxed_in": "r²SCAN+rVV10", "starting_structure": "a calculated one from the Alexandria database"}, "values": {"electron_mass_mₑ": 1.4, "electron_masses_by_direction_mₑ": {"in the ab plane": 1.6, "along c": 1.2}, "electron_density_of_states_mass_mₑ": 2.3, "effective_density_of_conduction_states_at_300_K_per_cm3": 8.6e+19, "conduction_bottom_at": "K", "distance_to_the_next_conduction_band_eV": 0.15, "hole_mass_mₑ": 1.4, "hole_masses_by_direction_mₑ": {"in the ab plane": 1.2, "along c": 1.7}, "hole_density_of_states_mass_mₑ": 5.4, "effective_density_of_valence_states_at_300_K_per_cm3": 3.1e+20, "valence_top_at": "near k = (0.03, 0.17, 0.39)", "distance_to_the_next_valence_band_eV": 1.08}, "ground_state": {"method": "r²SCAN+rVV10", "program": "dft", "energy_above_hull_meV_per_atom": 47, "magnetic_order": "none"}, "notes_on_the_results": {"notes": ["The remaining notes are on the crystal's structure and ground state.", "The crystal's relaxation began in space group Cm with 3 atoms in the primitive cell, and ended within 0.03 Å of the higher symmetry of space group P3m1."]}, "run_times": {"this_property": ["r²SCAN+rVV10 single point with band energies, 6 runs (3 atoms, 180 k-points): from 6 s (bands at 1 k-point) to 14 s (bands at 320 k-points) on 4 vCPUs (Intel Xeon), summing to 71 s.", "BoltzTraP2, band interpolation and Boltzmann transport (3 atoms, 3 bands, 756 irreducible k-points): 16 s on 4 vCPUs (AMD EPYC).", "Together these used 5.8 vCPU-minutes."]}}